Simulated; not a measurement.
{"formula": "ZrSiO4", "space_group": "I4_1/a", "property": "point defect", "of": {"defect": "O vacancy"}, "method": {"name": "HSE06 supercell at one k-point, with the atoms held where r²SCAN left them after a search in PBEsol, and corrected for its size", "program": "VASP 6.6.1, with our DFT code for the band gap and the permittivities, and pydefect 0.10.1 for the correction", "known_error": "Seven anion vacancies' levels were 0.5 eV from measured ones on average."}, "notes": ["Charges from +2 to −2 were calculated, in a supercell of 96 atoms whose images lie 9.5 Å apart. There, at one mean-value k-point, away from Γ, VASP relaxed eight defect structures with PBEsol, and then, with r²SCAN, the best at each charge that the defect held. A relaxation stops, often at its first step in the second functional, once it is predicted to gain under 4 meV more in the first or 8 meV in the second, and that gain is counted. One that runs out of steps may have up to 50 meV left. The size correction (after Kumagai and Oba) uses a static permittivity of 13.6 to 15.6 by axis.", "The remaining notes are on the crystal's structure and ground state.", "The measured crystal that matches it was made under high pressure, and may be only metastable at normal pressure.", "A real form can lie above another if it is made at high pressure or temperature. DFT can also misrank two forms, as r²SCAN puts rutile above anatase, and hcp Co above bcc.", "The gap in r²SCAN is typically 20 to 30% too narrow, by our tests."], "caution": "Some of these results are doubtful; see the notes after them.", "structure": {"origin_choice": 2, "cell": {"a": 4.739, "c": 10.534}, "sites": [["Zr", "4a", 0, 0.25, 0.125], ["Si", "4b", 0, 0.25, 0.625], ["O", "16f", 0.1569, 0.0087, 0.2977]], "relaxed_in": "r²SCAN", "starting_structure": "a measured one from the Crystallography Open Database"}, "values": {"host_band_gap_eV": 5.98, "stable_charges": [2, 0, -1], "transition_levels": [{"charges": "+2/0", "above_valence_band_eV": 3.82, "below_conduction_band_eV": 2.15}, {"charges": "0/-1", "above_valence_band_eV": 5.3, "below_conduction_band_eV": 0.68}]}, "ground_state": {"method": "r²SCAN", "program": "our DFT code", "energy_above_hull_meV_per_atom": 69, "magnetic_order": "none"}, "notes_on_the_results": {"notes": ["VASP then ran HSE06 on five of the defect's structures and on the perfect cell, with the atoms held. Those are the states that were stable in r²SCAN or might become so, and the hybrid hasn't tested any other charge. The valence-band top is the perfect cell's highest level, moved by r²SCAN's step from its k-point to the true top, and the gap of 6.0 eV is HSE06's by our DFT code.", "As the Fermi level rises through the gap, the defect's charge goes from +2 to 0, then −1. (+2/0) lies 3.82 eV above the valence-band top and 2.15 eV below the conduction-band bottom. It takes more than one electron at once (negative U), and there the charge +1 lies 0.29 eV higher. (0/−1) lies 5.30 eV above the valence-band top and 0.68 eV below the conduction-band bottom.", "Counting from the valence-band top, the study from r²SCAN's energies, in the same gap, has (+2/0) at 3.77 eV; (0/−1) at 5.28 eV; (−1/−2) at 5.97 eV.", "At a charge of +2, its nearest Si (at first 1.65 Å away) moves about 0.85 Å outwards. At a charge of 0, its nearest Si (at first 1.65 Å away) moves about 0.2 Å inwards. At a charge of −1, with one unpaired electron and 74% of the atoms' spin on one Zr, its nearest Si (at first 1.65 Å away) moves about 0.2 Å inwards.", "At a charge of −2, HSE06 leaves a force of 0.8 eV/Å, net of any in the perfect cell, on an atom of a localised state that misses being stable by 0.30 eV, so that state might gain up to some tenths of an eV by relaxing.", "In the study in r²SCAN, the last electron at a charge of −1 is bound hardly more deeply, if at all, than one that traps itself in the perfect crystal, which gains 0.70 eV with its self-interaction avoided. So it may belong or pass to the host, and that charge may not be stable. HSE06 often makes so wide a gap too narrow, by a few tenths of an eV or, in the widest, by over 2 eV, so levels may lie further from one edge or both than is given, and one just inside the true gap may be missed.", "The remaining notes are on the crystal's structure and ground state.", "The crystal lies 69 meV per atom above another structure of this formula, a measured one (COD 9005518) in space group I4_1/amd."]}, "run_times": {"this_property": ["Our DFT code, r²SCAN single point (12 atoms, 75 k-points): 5 s on 4 vCPUs (AMD EPYC).", "Our DFT code, HSE06 single point with band energies (12 atoms, 4×4×4 k-mesh, bands at 2 k-points): 21 s on 16 vCPUs (AMD EPYC).", "Our DFT code, r²SCAN single point with band energies (12 atoms, 147 k-points, bands at 4 k-points): 6 s on 4 vCPUs (AMD EPYC).", "Our DFT code, r²SCAN DFPT Γ-point phonons, permittivity and Born charges with their ground state (12 atoms, 75 k-points, further k-points of its own for the field's response): 12 s on 16 vCPUs (AMD EPYC).", "pydefect, finite-size charge corrections, 15 runs: 2 to 4 s each on 4 vCPUs (AMD EPYC), summing to 40 s.", "Its runs, timed or not, include those on the perfect crystal, and the semilocal search for the defect's structures."]}}